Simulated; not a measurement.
{"formula": "Li4CrF6", "space_group": "P2_1/c", "property": "effective masses", "method": {"name": "r²SCAN+U without spin–orbit coupling or phonons, as the bare bands' conductivity masses, averaged over each edge's carriers at 300 K", "program": "The DFT code and BoltzTraP2 26.3.1"}, "notes": ["A carrier's mass is the harmonic mean over directions.", "The distance to the next band is the least at one k-point, among the states within 0.1 eV of the edge.", "The moments are held in their order, which a real crystal may have lost at 300 K. Another order, even of nearly the same energy, can halve or double a heavy mass.", "Values are capped at 50 mₑ. A heavier mass is only rough, and the interpolation's noise can make it far too light.", "These masses can depend strongly on the U, and with the same U two codes differed by a quarter in one of our tests. Real carriers in such a crystal may hop as small polarons, which are left out.", "Coordinates of k are in the reciprocal axes of the conventional cell.", "The remaining notes are on the crystal's structure and ground state.", "In our tests on five chlorides and bromides, the gap in r²SCAN with a U was up to 1.5 eV too narrow. We have tested no fluoride, whose gap may be several eV too narrow.", "r²SCAN+U can choose the wrong magnetic order, or give one to a crystal that really has none."], "caution": "Some of these results are doubtful; see the notes after them.", "values": {"electron_mass_mₑ": 15, "electron_masses_by_direction_mₑ": {"along a": 10, "along b": 10, "normal to the ab plane": "over 50"}, "electron_density_of_states_mass_mₑ": 22, "effective_density_of_conduction_states_at_300_K_per_cm3": 2.5e+21, "conduction_bottom_at": "near k = (0.28, 0.29, −0.67)", "distance_to_the_next_conduction_band_of_its_spin_eV": 1.33, "hole_mass_mₑ": "over 50", "hole_masses_by_direction_mₑ": {"along a": "over 50", "along b": "over 50", "normal to the ab plane": "over 50"}, "hole_density_of_states_mass_mₑ": 25, "effective_density_of_valence_states_at_300_K_per_cm3": 3.2e+21, "valence_top_at": "zone-boundary point k = (0, 0.5, 0)", "distance_to_the_next_valence_band_of_its_spin_eV": 0.91}, "structure": {"cell": {"a": 4.867, "b": 4.861, "c": 10, "beta": 115.65}, "sites": [["Li", "4e", 0.2784, 0.0463, 0.7909], ["Li", "4e", 0.3833, 0.5419, 0.8575], ["Cr", "2a", 0, 0, 0], ["F", "4e", 0.0298, 0.7123, 0.3358], ["F", "4e", 0.3108, 0.2477, 0.4814], ["F", "4e", 0.3926, 0.7656, 0.6961]], "relaxed_in": "r²SCAN+U (U = 1 eV on Cr)", "starting_structure": "a calculated one from the Materials Project"}, "ground_state": {"method": "r²SCAN+U", "program": "dft", "energy_above_hull_meV_per_atom": 67, "magnetic_order": "antiferromagnetic", "kind_of_order_is_decided_in_this_method": false}, "notes_on_the_results": {"notes": ["Electrons, whose edge lies at a point near k = (0.28, 0.29, −0.67): 10.2 mₑ along a, 10.2 along b and 1900 normal to the ab plane, with a harmonic mean of 15.2. Their density-of-states mass, with all bands and valleys, is 21.7 mₑ. At the edge's own wavevector, the next band of its spin lies 1.99 eV higher. Among the states within 0.1 eV of the edge, that vertical distance falls to about 1.33 eV.", "Holes, whose edge lies at the zone-boundary point k = (0, 0.5, 0): 72 mₑ along a, 110 along b and 750 normal to the ab plane, with a harmonic mean of 120. Their density-of-states mass, with all bands and valleys, is 25.1 mₑ. At the edge's own wavevector, the next band of its spin lies 0.97 eV lower. Among the states within 0.1 eV of the edge, that vertical distance falls to about 0.91 eV.", "The gap of these bands, 2.49 eV, is well under HSE06's, 4.55, but HSE06 can overstate the gaps of such compounds, so either may be the nearer.", "The remaining notes are on the crystal's structure and ground state.", "The crystal's relaxation moved far from the starting structure.", "The lowest calculated mixture of competing phases rests on the fitted energy of Cr, with which that metal's compounds are usually off by 0.1 eV for each of its atoms, and seldom by over 0.3. Alloys and other metal-rich compounds of Cr are left out in r²SCAN+U, and one of them might lower the mixture.", "The magnetic order is undecided, since the lowest states are too close to rank with confidence.", "The gap depends on the order: in r²SCAN+U and on the same k-points, another state, with a net moment of 4.0 μB per formula unit, has a gap that is 0.06 eV narrower."], "on_the_method": {"known_error": "We have no test on magnets or on bands as narrow as its electrons' and holes', whose masses depend strongly on the functional and the U, and whose real carriers often hop as small polarons."}}, "run_times": {"this_property": ["r²SCAN+U single point with band energies, 5 runs (22 atoms, 180 k-points, spin-polarised): from 22 s (bands at 1 k-point) to 59 s (bands at 320 k-points) on 16 vCPUs (Intel Xeon), summing to 3.5 min.", "BoltzTraP2, band interpolation and Boltzmann transport (22 atoms, 4 bands, 391 irreducible k-points): 4 s on 4 vCPUs (AMD EPYC).", "Together these used 56 vCPU-minutes."]}}